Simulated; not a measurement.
{"formula": "Y5HfIr6", "space_group": "Cmmm", "property": "plasma frequency and Fermi velocity", "method": {"name": "r²SCAN", "program": "The DFT code and BoltzTraP2 26.3.1", "known_error": "In our tests on 28 metals, its plasma frequencies missed the measured ones by 13% in the median and were mostly too high, most of all in the magnets Fe and FeSn, at 1.7 and 2.6 times the measured."}, "notes": ["BoltzTraP2 interpolated the bands from 15334 irreducible k-points. The sums over the Fermi surface are at 300 K, without spin–orbit coupling. The plasma frequency is Drude's, unscreened. All electrons are taken to have one mean free path λ, which isn't calculated. Correlations that make electrons heavier are left out."], "structure": {"cell": {"a": 4.708, "b": 14.162, "c": 7.014}, "sites": [["Y", "2a", 0, 0, 0], ["Y", "4i", 0, 0.3339, 0], ["Y", "4j", 0, 0.3322, 0.5], ["Hf", "2d", 0, 0, 0.5], ["Ir", "4l", 0, 0.5, 0.2687], ["Ir", "8n", 0, 0.1601, 0.2574]], "relaxed_in": "r²SCAN", "starting_structure": "a calculated one from the Alexandria database"}, "values": {"plasma_frequency_eV": 4.47, "rms_fermi_velocity_1e5_m_per_s": 6.34, "resistivity_times_mean_free_path_1e-16_ohm_m2": 17.5, "lowest_plasma_frequency_eV": 3.24, "highest_plasma_frequency_eV": 6.23, "resistivity_times_mean_free_path_along_best_axis_1e-16_ohm_m2": 10.3, "resistivity_times_mean_free_path_along_worst_axis_1e-16_ohm_m2": 27.4}, "ground_state": {"method": "r²SCAN", "program": "dft", "energy_above_hull_meV_per_atom": 14, "magnetic_order": "none"}, "notes_on_the_results": {"notes": ["The plasma frequency is 6.23 eV along c, 3.29 along a and 3.24 along b, with a root mean square of 4.47. On their own k-mesh, these sums have 0.37 states per eV and atom at the Fermi level.", "The resistivity times λ is 10.3 × 10⁻¹⁶ Ω m² along c, 26.4 along a and 27.4 along b, with a harmonic mean of 17.5."]}, "run_times": {"this_property": ["r²SCAN single point with band energies, 38 runs (12 atoms, 192 k-points): from 11 s (bands at 70 k-points) to 48 s (bands at 903 k-points) on 16 vCPUs (AMD EPYC), summing to 21 min.", "BoltzTraP2, band interpolation and Boltzmann transport, 5 runs (12 atoms): from 9 s (9 bands, 70 irreducible k-points) to 45 s (10 bands, 2,620 irreducible k-points) on 4 vCPUs (AMD EPYC), summing to 94 s.", "BoltzTraP2, band interpolation and Boltzmann transport, 2 runs (12 atoms, 10 bands): 4.2 min (7,222 irreducible k-points) and 16 min (15,334 irreducible k-points) on 32 vCPUs (AMD EPYC).", "Together these used 16 vCPU-hours."]}}